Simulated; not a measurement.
{"formula": "Ag2GeO2F2", "space_group": "C2/m", "property": "band gap", "method": {"name": "HSE06, without phonons or spin–orbit coupling, but for the values that name the coupling", "program": "dft", "known_error": "In our tests on 80 compounds of Cu or Ag, HSE06 missed the measured gap by 0.35 eV on average, and was usually too narrow."}, "notes": ["HSE06's band edges were sought on its k-mesh, at points where the ground state's bands lie at or near their edges, and where its own levels pointed to a narrower gap. So a place that symmetry doesn't fix is usually taken from those bands, and is only rough.", "Coordinates of k are in the reciprocal axes of the conventional cell."], "values": {"band_gap_eV": 2.14, "gap_type": "indirect", "valence_top_at": "near k = (0, 0.4, 0)", "conduction_bottom_at": "Γ", "least_direct_gap_eV": 2.45, "least_direct_gap_at": "Γ", "band_gap_with_spin_orbit_eV": 2.12}, "structure": {"cell": {"a": 10.661, "b": 2.803, "c": 6.484, "beta": 118.59}, "sites": [["Ag", "4i", 0.1542, 0, 0.6872], ["Ge", "2a", 0, 0, 0], ["O", "4i", 0.3996, 0, 0.0495], ["F", "4i", 0.1359, 0, 0.3203]], "relaxed_in": "r²SCAN", "starting_structure": "a calculated one from the Alexandria database"}, "ground_state": {"method": "r²SCAN", "program": "dft", "energy_above_hull_meV_per_atom": 32, "band_gap_eV": 1.01, "magnetic_order": "none"}, "notes_on_the_results": {"notes": ["The gap with spin–orbit coupling is HSE06's, less the 0.02 eV that the coupling takes from the gap in r²SCAN on this structure."]}, "run_times": {"this_property": ["HSE06 single point with band energies (7 atoms, 225 k-points, bands at 5 k-points): 16 s on 16 vCPUs (AMD EPYC).", "r²SCAN+SOC single point with band energies (7 atoms, 108 k-points, with a search for the band edges over many further k-points): 10 s on 16 vCPUs (AMD EPYC).", "Together these used 6.9 vCPU-minutes.", "Of these, the runs added for a study of the band edges with spin–orbit coupling (methods run: r²SCAN+SOC) used 2.7 vCPU-minutes.", "A calculation may also rest on runs that weren't added for it."]}}